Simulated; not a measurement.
{"formula": "Li2Tl2NpTe4", "space_group": "C2/m", "property": "Bader charges", "method": {"name": "r²SCAN+rVV10, with Bader's analysis of the density", "program": "our DFT code", "known_error": "In our tests on over 100 crystals, our DFT code's and VASP's mean charges of an element differed by 0.01 e in the median, and by about 0.3 e at most, in perchlorates, where our DFT code's match a calculation with all the electrons."}, "notes": ["Sites are numbered by element in the order of the structure's list, and are given only where an element's atoms differ by 0.05 e or more.", "A Bader charge is not an oxidation state: in a salt it's usually smaller, and in an alloy it also counts how the atoms share the space.", "Our own script averages the atoms' charges, and gives any maximum of the density on a bond between two like atoms of a non-metal or metalloid to those atoms.", "The values leave out spin–orbit coupling.", "The remaining notes are on the crystal's structure and ground state.", "A partly filled 5f shell has several states in r²SCAN, and a calculation can end in one that is up to 0.1 eV per atom above the lowest, with another gap and another ranking of the magnetic orders.", "The ground state's moments on neptunium are the spins alone, without the orbital moments that spin–orbit coupling brings. The real moments on neptunium, and their order, may be quite different, or they may vanish.", "With moments on an open 5f shell, the gap in r²SCAN+rVV10 was typically one to two thirds of HSE06's in our tests, both without spin–orbit coupling, which may narrow them.", "With spin–orbit coupling a gap in r²SCAN+rVV10 is usually too narrow, so it needn't be nearer the real one than the gap without.", "r²SCAN+rVV10 can choose the wrong magnetic order, or give one to a crystal that really has none."], "values": {"mean_charges_e": {"Li": 0.87, "Tl": 0.5, "Np": 1.69, "Te": -1.11}, "charges_of_unlike_sites_e": {"Te1": -1.21, "Te2": -1.01}, "mean_basin_volumes_Å3": {"Li": 3.9, "Tl": 32.6, "Np": 22.4, "Te": 45.3}}, "structure": {"cell": {"a": 16.26, "b": 4.499, "c": 8.136, "beta": 111.64}, "sites": [["Li", "4i", 0.3155, 0, 0.0074], ["Tl", "4i", 0.1372, 0, 0.5607], ["Np", "2a", 0, 0, 0], ["Te", "4i", 0.2018, 0, 0.1978], ["Te", "4i", 0.4865, 0, 0.2448]], "relaxed_in": "r²SCAN+rVV10", "starting_structure": "a calculated one from the Alexandria database"}, "ground_state": {"method": "r²SCAN+rVV10", "program": "our DFT code", "energy_above_hull_meV_per_atom": 47, "magnetic_order": "antiferromagnetic"}, "run_times": {"this_property": ["Our DFT code, r²SCAN+rVV10 single point with Bader charges (18 atoms, 200 k-points, spin-polarised): 10 min on 16 vCPUs (Intel Xeon)."]}}